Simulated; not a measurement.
{"material": "Au(001) on YVO₄(100) (zircon structure)", "family": "metal films on oxides and halides", "design": {"metal": "Au(001)", "substrate": "YVO4(100)"}, "interface": "Au(001) on YVO₄(100) (zircon structure)", "metal_structure": "fcc", "model": "A clean film on a clean face, at 0 K. It is strained to a common cell with at least six of its atoms to a layer, and never to a smaller one or a multiple of that, even where the two lattices match, so it usually meets the face at many different sites. The work of adhesion is the work to part them, or twice the metal's surface energy if that is less. The contact angle follows from it by the Young–Dupré equation.", "method": "r²SCAN+rVV10 with PAW at 450 eV, in the DFT code. The learned potential PET-MAD searched for the face's reconstruction and the film's placing, and DFT relaxed the lowest that it found, with the ceramic's lower half held and the film's outer layers rigid. There is no dipole correction. Each material's crystal and surface energy, and an insulator's band edges, were calculated once beforehand, and aren't among this design's timed runs.", "check_against_measurements": {"summary": "The work of adhesion was compared with published wetting, mostly read at second hand (Harding 1970, Ogino 1973, Li 1992, Gladkikh 2015, and others). Nearly all is of liquid drops, whose works were divided by 0.78, the median ratio of the liquids' measured tensions to the calculated surface energies. On 46 pairs, changes were 0.73 J/m² off, against 0.84 for predicting none, but changes of substrate alone were no better than predicting none, and Fe, Co and Ni on silica came out about 1 J/m² too low. So the least change is supported only for a change of metal. A single contact angle, fitted to all pairs, does better, at 0.60. Pairs that reacted in the laboratory were left out, though some are allowed here, such as Ti on MgO. The angle was not scored, and the height and the barrier are unchecked. Three pairs that were found later, on Y₂O₃ and BaTiO₃, were missed by 0.4 to 0.6 J/m², and leave those figures nearly as they are. Only 16 of the listed crystals were compared, so the rest are unchecked, as are films of Sb, Bi and compounds.", "properties": {"work of adhesion": {"bar": "missed, with an error in a change of 0.73 J/m² where at most 0.45 was allowed, and 73% of signs right where 80% were needed", "least_change_taken_as_resolved": "0.8 J/m²"}}, "failed": {"a work of adhesion's change between two substrates": "an error in a change of 0.68 J/m², against a bar of 0.45 and 0.60 for predicting no change"}}, "warnings": ["A barrier below about 1 eV may be no barrier at all, since r²SCAN's Fermi level stops near its own conduction edge, which lies up to 0.8 eV below HSE06's.", "There is no Hubbard U, and no spin unless the metal is a magnet, so electrons that pass to the oxide's cations are poorly described."], "work_of_adhesion_J_per_m2": 0.61, "work_to_part_J_per_m2": 0.61, "work_to_part_before_sides_relax_J_per_m2": 0.68, "work_to_part_by_PET_MAD_J_per_m2": 0.25, "given_back_as_sides_relax_J_per_m2": {"film": 0.02, "ceramic": 0.04}, "contact_angle_degrees": 124, "metal_surface_energy_J_per_m2": 1.39, "ceramic_surface_energy_mean_of_both_faces_J_per_m2": 0.79, "first_layer_above_highest_ceramic_atom_angstrom": 2.14, "first_layer_to_nearest_ceramic_atom": {"Au–O": {"least_angstrom": 2.28, "mean_angstrom": 2.96, "film_atoms": 16, "film_atoms_near_the_least": 6, "near_means_within_angstrom": 0.35}, "Au–Y": {"least_angstrom": 3.59, "mean_angstrom": 3.89, "film_atoms": 16, "film_atoms_near_the_least": 12, "near_means_within_angstrom": 0.35}, "Au–V": {"least_angstrom": 3.67, "mean_angstrom": 3.88, "film_atoms": 16, "film_atoms_near_the_least": 13, "near_means_within_angstrom": 0.35}}, "in_the_top_angstrom_of_a_cell_of_the_bare_face": "2 O", "area_angstrom2": 133.7, "film_principal_strains": [0.0498, -0.0532], "angle_as_laid_between_film_shortest_in_plane_bond_and_face_shortest_repeat_degrees": 17.9, "k_mesh": [3, 2, 1], "electron_barrier_with_HSE06_edges_eV": 0.65, "ceramic_HSE06_gap_on_its_mesh_eV": 4.5, "barrier_range_over_the_middle_atoms_eV": 0.17, "barrier_definition": "The bulk's HSE06 conduction edge, lined up on the electrostatic potential at the slab's middle atoms, less the slab's r²SCAN+rVV10 Fermi level. The range is the span of those atoms' line-ups. That span is between single sites of a thin, relaxed slab, and isn't the mean's error. In 173 test designs the innermost atoms alone moved the mean by at most about 0.25 eV.", "bulk_HSE06_and_r2SCAN_edges_seconds_on_16_CPUs": 278, "crystals": ["YVO₄ is indexed in I41/amd, with a = 7.105 Å, c = 6.272 Å, as DFT relaxed it. It started from the Crystallography Open Database's entry 9009764, which PET-MAD relaxed first."], "structure_relaxed_by_PET_MAD": {"cell_angstrom": [[6.272, 7.105, 0.0], [-12.544, 7.105, 0.0], [0.0, 0.0, 29.115]], "elements": ["O", "O", "O", "O", "O", "O", "Y", "Y", "Y", "Y", "Y", "Y", "V", "V", "V", "O", "O", "O", "V", "V", "V", "O", "O", "O", "O", "O", "O", "O", "O", "O", "O", "O", "O", "O", "O", "O", "O", "O", "O", "O", "O", "O", "Y", "Y", "Y", "Y", "Y", "Y", "V", "V", "V", "V", "V", "V", "O", "O", "O", "O", "O", "O", "O", "O", "O", "O", "O", "O", "O", "O", "O", "O", "O", "O", "O", "O", "O", "O", "O", "O", "Y", "Y", "Y", "Y", "Y", "Y", "V", "V", "V", "V", "V", "V", "O", "O", "O", "O", "O", "O", "O", "O", "O", "O", "O", "O", "O", "O", "O", "O", "O", "O", "Au", "Au", "Au", "Au", "Au", "Au", "Au", "Au", "Au", "Au", "Au", "Au", "Au", "Au", "Au", "Au", "Au", "Au", "Au", "Au", "Au", "Au", "Au", "Au", "Au", "Au", "Au", "Au", "Au", "Au", "Au", "Au", "Au", "Au", "Au", "Au", "Au", "Au", "Au", "Au", "Au", "Au", "Au", "Au", "Au", "Au", "Au", "Au", "Au", "Au", "Au", "Au", "Au", "Au", "Au", "Au", "Au", "Au", "Au", "Au", "Au", "Au", "Au", "Au"], "positions_angstrom": [[-1.967, 7.109, 5.5], [-8.239, 7.109, 5.5], [4.305, 7.109, 5.5], [-2.737, 10.658, 5.5], [-9.009, 10.658, 5.5], [-2.737, 3.553, 5.5], [-4.665, 10.657, 6.821], [1.607, 3.552, 6.821], [-4.665, 3.552, 6.821], [-6.311, 7.105, 6.82], [6.233, 7.105, 6.82], [-0.039, 7.105, 6.82], [-3.121, 7.105, 6.69], [-9.393, 7.105, 6.69], [3.151, 7.105, 6.69], [-4.264, 12.909, 6.63], [2.008, 5.805, 6.63], [-4.264, 5.805, 6.63], [-1.582, 10.659, 6.689], [-7.854, 10.659, 6.689], [-1.582, 3.554, 6.689], [-4.265, 8.405, 6.636], [-10.537, 8.405, 6.636], [2.007, 8.405, 6.636], [-0.437, 9.358, 6.631], [-6.709, 9.358, 6.631], [-0.437, 2.254, 6.631], [-6.71, 4.854, 6.63], [-6.71, 11.959, 6.63], [-0.438, 4.854, 6.63], [-2.064, 7.101, 8.069], [-8.335, 7.101, 8.069], [4.208, 7.101, 8.069], [-2.638, 10.658, 8.068], [-8.91, 10.658, 8.068], [-2.638, 3.553, 8.068], [-5.8, 7.104, 9.008], [-12.072, 7.104, 9.008], [0.472, 7.104, 9.008], [-5.176, 10.657, 9.008], [1.096, 3.552, 9.008], [-5.176, 3.552, 9.008], [-1.568, 7.105, 10.316], [-7.84, 7.105, 10.316], [4.704, 7.105, 10.316], [-3.136, 10.657, 10.316], [3.136, 3.552, 10.316], [-3.136, 3.552, 10.316], [-6.272, 10.657, 10.316], [0.0, 3.552, 10.316], [-6.272, 3.552, 10.316], [-4.704, 7.105, 10.316], [-10.976, 7.105, 10.316], [1.568, 7.105, 10.316], [-7.362, 4.863, 10.316], [-7.362, 11.968, 10.316], [-1.09, 4.863, 10.316], [-9.886, 5.794, 10.316], [2.658, 5.794, 10.316], [-3.614, 5.794, 10.316], [-1.09, 9.346, 10.316], [-7.362, 9.346, 10.316], [-1.09, 2.241, 10.316], [-3.614, 8.416, 10.316], [-9.886, 8.416, 10.316], [2.658, 8.416, 10.316], [-5.174, 10.652, 11.64], [1.097, 3.55, 11.642], [-5.176, 3.55, 11.644], [-5.8, 7.107, 11.644], [-12.075, 7.111, 11.64], [0.47, 7.108, 11.642], [-2.634, 10.648, 12.582], [-8.916, 10.635, 12.597], [-2.64, 3.547, 12.582], [-2.07, 7.107, 12.574], [-8.331, 7.126, 12.6], [4.202, 7.116, 12.591], [-4.709, 10.658, 13.821], [1.577, 3.552, 13.832], [-4.703, 3.558, 13.832], [-6.287, 7.107, 13.844], [6.268, 7.103, 13.828], [-0.003, 7.103, 13.827], [-3.133, 7.106, 13.913], [-9.399, 7.097, 13.942], [3.15, 7.112, 13.941], [-1.586, 10.657, 13.933], [-7.86, 10.665, 13.948], [-1.577, 3.558, 13.923], [-4.254, 8.414, 13.952], [-10.52, 8.409, 13.999], [2.023, 8.417, 13.982], [-0.46, 9.351, 13.982], [-6.737, 9.352, 14.016], [-0.458, 2.248, 13.969], [-4.254, 12.903, 13.928], [2.023, 5.808, 13.963], [-4.256, 5.805, 13.948], [-6.731, 4.855, 13.962], [-6.731, 11.966, 13.941], [-0.452, 4.859, 13.942], [-1.964, 7.1, 15.143], [-8.251, 7.045, 15.19], [4.317, 7.099, 15.174], [-2.763, 10.674, 15.156], [-9.018, 10.713, 15.181], [-2.744, 3.577, 15.157], [-3.762, 16.51, 17.391], [-4.969, 13.908, 17.307], [-6.08, 11.287, 17.304], [-0.984, 15.774, 17.389], [-6.405, 17.559, 17.338], [-7.652, 14.943, 17.356], [-8.838, 12.138, 17.407], [-9.262, 18.379, 17.382], [-10.457, 15.676, 17.37], [-11.554, 13.052, 17.306], [-12.004, 19.245, 17.289], [-13.107, 16.63, 17.38], [-8.031, 21.045, 17.397], [-2.194, 13.034, 17.387], [-15.937, 17.362, 17.366], [-10.892, 21.847, 17.319], [-1.786, 17.483, 19.468], [-2.972, 14.804, 19.467], [-4.144, 12.151, 19.417], [-5.297, 9.494, 19.422], [-4.535, 18.374, 19.454], [-5.733, 15.698, 19.422], [-6.89, 13.044, 19.424], [-7.286, 19.267, 19.439], [-8.457, 16.606, 19.452], [-9.617, 13.929, 19.44], [-10.022, 20.134, 19.426], [-11.2, 17.494, 19.454], [-12.379, 14.806, 19.454], [-12.768, 21.026, 19.447], [-13.962, 18.381, 19.434], [-15.119, 15.693, 19.462], [-3.751, 16.596, 21.565], [-4.927, 13.932, 21.565], [-6.103, 11.268, 21.565], [-1.007, 15.708, 21.565], [-6.495, 17.484, 21.565], [-7.671, 14.82, 21.565], [-8.847, 12.156, 21.565], [-9.239, 18.372, 21.565], [-10.415, 15.708, 21.565], [-11.591, 13.044, 21.565], [-11.983, 19.261, 21.565], [-13.159, 16.596, 21.565], [-8.063, 21.037, 21.565], [-2.183, 13.044, 21.565], [-15.903, 17.484, 21.565], [-10.807, 21.925, 21.565], [-1.791, 17.484, 23.615], [-2.967, 14.82, 23.615], [-4.143, 12.156, 23.615], [-5.319, 9.492, 23.615], [-4.535, 18.372, 23.615], [-5.711, 15.708, 23.615], [-6.887, 13.044, 23.615], [-7.279, 19.261, 23.615], [-8.455, 16.596, 23.615], [-9.631, 13.932, 23.615], [-10.023, 20.149, 23.615], [-11.199, 17.484, 23.615], [-12.375, 14.82, 23.615], [-12.767, 21.037, 23.615], [-13.943, 18.372, 23.615], [-15.119, 15.708, 23.615]]}, "structure_relaxed_by_DFT": {"cell_angstrom": [[6.272, 7.105, 0.0], [-12.544, 7.105, 0.0], [0.0, 0.0, 29.115]], "elements": ["O", "O", "O", "O", "O", "O", "Y", "Y", "Y", "Y", "Y", "Y", "V", "V", "V", "O", "O", "O", "V", "V", "V", "O", "O", "O", "O", "O", "O", "O", "O", "O", "O", "O", "O", "O", "O", "O", "O", "O", "O", "O", "O", "O", "Y", "Y", "Y", "Y", "Y", "Y", "V", "V", "V", "V", "V", "V", "O", "O", "O", "O", "O", "O", "O", "O", "O", "O", "O", "O", "O", "O", "O", "O", "O", "O", "O", "O", "O", "O", "O", "O", "Y", "Y", "Y", "Y", "Y", "Y", "V", "V", "V", "V", "V", "V", "O", "O", "O", "O", "O", "O", "O", "O", "O", "O", "O", "O", "O", "O", "O", "O", "O", "O", "Au", "Au", "Au", "Au", "Au", "Au", "Au", "Au", "Au", "Au", "Au", "Au", "Au", "Au", "Au", "Au", "Au", "Au", "Au", "Au", "Au", "Au", "Au", "Au", "Au", "Au", "Au", "Au", "Au", "Au", "Au", "Au", "Au", "Au", "Au", "Au", "Au", "Au", "Au", "Au", "Au", "Au", "Au", "Au", "Au", "Au", "Au", "Au", "Au", "Au", "Au", "Au", "Au", "Au", "Au", "Au", "Au", "Au", "Au", "Au", "Au", "Au", "Au", "Au"], "positions_angstrom": [[-1.967, 7.109, 5.5], [-8.239, 7.109, 5.5], [4.305, 7.109, 5.5], [-2.737, 10.658, 5.5], [-9.009, 10.658, 5.5], [-2.737, 3.553, 5.5], [-4.665, 10.657, 6.821], [1.607, 3.552, 6.821], [-4.665, 3.552, 6.821], [-6.311, 7.105, 6.82], [6.233, 7.105, 6.82], [-0.039, 7.105, 6.82], [-3.121, 7.105, 6.69], [-9.393, 7.105, 6.69], [3.151, 7.105, 6.69], [-4.264, 12.909, 6.63], [2.008, 5.805, 6.63], [-4.264, 5.805, 6.63], [-1.582, 10.659, 6.689], [-7.854, 10.659, 6.689], [-1.582, 3.554, 6.689], [-4.265, 8.405, 6.636], [-10.537, 8.405, 6.636], [2.007, 8.405, 6.636], [-0.437, 9.358, 6.631], [-6.709, 9.358, 6.631], [-0.437, 2.254, 6.631], [-6.71, 4.854, 6.63], [-6.71, 11.959, 6.63], [-0.438, 4.854, 6.63], [-2.064, 7.101, 8.069], [-8.335, 7.101, 8.069], [4.208, 7.101, 8.069], [-2.638, 10.658, 8.068], [-8.91, 10.658, 8.068], [-2.638, 3.553, 8.068], [-5.8, 7.104, 9.008], [-12.072, 7.104, 9.008], [0.472, 7.104, 9.008], [-5.176, 10.657, 9.008], [1.096, 3.552, 9.008], [-5.176, 3.552, 9.008], [-1.568, 7.105, 10.316], [-7.84, 7.105, 10.316], [4.704, 7.105, 10.316], [-3.136, 10.657, 10.316], [3.136, 3.552, 10.316], [-3.136, 3.552, 10.316], [-6.272, 10.657, 10.316], [0.0, 3.552, 10.316], [-6.272, 3.552, 10.316], [-4.704, 7.105, 10.316], [-10.976, 7.105, 10.316], [1.568, 7.105, 10.316], [-7.362, 4.863, 10.316], [-7.362, 11.968, 10.316], [-1.09, 4.863, 10.316], [-9.886, 5.794, 10.316], [2.658, 5.794, 10.316], [-3.614, 5.794, 10.316], [-1.09, 9.346, 10.316], [-7.362, 9.346, 10.316], [-1.09, 2.241, 10.316], [-3.614, 8.416, 10.316], [-9.886, 8.416, 10.316], [2.658, 8.416, 10.316], [-5.185, 10.653, 11.636], [1.085, 3.551, 11.637], [-5.185, 3.549, 11.636], [-5.79, 7.107, 11.638], [-12.061, 7.11, 11.637], [0.482, 7.109, 11.637], [-2.647, 10.648, 12.536], [-8.928, 10.642, 12.55], [-2.65, 3.544, 12.536], [-2.057, 7.119, 12.528], [-8.321, 7.127, 12.551], [4.216, 7.121, 12.542], [-4.714, 10.665, 13.848], [1.57, 3.56, 13.859], [-4.706, 3.559, 13.848], [-6.279, 7.106, 13.861], [6.274, 7.108, 13.86], [0.0, 7.107, 13.851], [-3.132, 7.111, 13.863], [-9.394, 7.104, 13.89], [3.15, 7.11, 13.884], [-1.586, 10.66, 13.88], [-7.861, 10.666, 13.895], [-1.58, 3.557, 13.875], [-4.252, 8.421, 13.922], [-10.508, 8.421, 13.953], [2.029, 8.422, 13.943], [-0.463, 9.349, 13.942], [-6.746, 9.349, 13.962], [-0.46, 2.246, 13.933], [-4.247, 12.904, 13.891], [2.025, 5.804, 13.907], [-4.249, 5.801, 13.899], [-6.732, 4.861, 13.905], [-6.733, 11.971, 13.896], [-0.461, 4.866, 13.899], [-1.977, 7.099, 15.09], [-8.255, 7.053, 15.131], [4.3, 7.09, 15.116], [-2.743, 10.682, 15.104], [-9.004, 10.718, 15.13], [-2.736, 3.579, 15.102], [-3.782, 16.503, 17.293], [-4.967, 13.899, 17.192], [-6.075, 11.288, 17.201], [-0.967, 15.777, 17.308], [-6.39, 17.544, 17.233], [-7.618, 14.929, 17.298], [-8.838, 12.146, 17.332], [-9.263, 18.376, 17.332], [-10.462, 15.673, 17.29], [-11.556, 13.047, 17.191], [-11.997, 19.246, 17.2], [-13.09, 16.623, 17.293], [-8.017, 21.05, 17.346], [-2.192, 13.023, 17.322], [-15.962, 17.374, 17.31], [-10.899, 21.852, 17.245], [-1.79, 17.478, 19.342], [-2.961, 14.812, 19.337], [-4.137, 12.166, 19.311], [-5.303, 9.498, 19.325], [-4.526, 18.38, 19.33], [-5.715, 15.694, 19.32], [-6.885, 13.03, 19.314], [-7.276, 19.242, 19.324], [-8.45, 16.598, 19.336], [-9.609, 13.934, 19.322], [-10.013, 20.153, 19.324], [-11.193, 17.498, 19.343], [-12.369, 14.792, 19.342], [-12.769, 21.015, 19.333], [-13.956, 18.363, 19.32], [-15.113, 15.699, 19.344], [-3.749, 16.59, 21.402], [-4.925, 13.926, 21.402], [-6.101, 11.262, 21.402], [-1.005, 15.702, 21.402], [-6.493, 17.478, 21.402], [-7.669, 14.814, 21.402], [-8.845, 12.15, 21.402], [-9.237, 18.366, 21.402], [-10.413, 15.702, 21.402], [-11.589, 13.038, 21.402], [-11.981, 19.255, 21.402], [-13.157, 16.59, 21.402], [-8.061, 21.031, 21.402], [-2.181, 13.038, 21.402], [-15.901, 17.478, 21.402], [-10.805, 21.919, 21.402], [-1.789, 17.478, 23.452], [-2.965, 14.814, 23.452], [-4.141, 12.15, 23.452], [-5.317, 9.486, 23.452], [-4.533, 18.366, 23.452], [-5.709, 15.702, 23.452], [-6.885, 13.038, 23.452], [-7.277, 19.255, 23.452], [-8.453, 16.59, 23.452], [-9.629, 13.926, 23.452], [-10.021, 20.143, 23.452], [-11.197, 17.478, 23.452], [-12.373, 14.814, 23.452], [-12.765, 21.031, 23.452], [-13.941, 18.366, 23.452], [-15.117, 15.702, 23.452]]}, "run_times": ["search of a film's placings with PET-MAD (172 atoms): 170 s on 16 vCPUs (AMD EPYC).", "r²SCAN+rVV10 relaxation of a slab, 5 runs (64 to 172 atoms): 47 to 543 s each on 16 vCPUs (AMD EPYC).", "r²SCAN+rVV10 levels of a slab (172 atoms): 157 s on 16 vCPUs (AMD EPYC)."]}